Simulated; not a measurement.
{"formula": "Li2CoGeS4", "space_group": "Pc", "property": "phonon spectrum", "method": {"name": "harmonic phonons by finite displacements in r²SCAN", "program": "The DFT code for the forces and phonopy 4.13 for the interpolation, with our own scripts for the force constants and sums", "known_error": "In our tests of r²SCAN on magnetic insulators, mostly with a U, the highest optical frequency at Γ, without any longitudinal shift, was typically 1% from the measured one and at worst 35% (17 crystals), and the entropy, which lacks the spins' part, up to 22% too low (4)."}, "notes": ["The force constants are from frozen waves at 8 distinct wavevectors, on a superlattice that is at least 12 Å across.", "The LO–TO splitting is from Born charges and ε∞ found by perturbation theory with PBEsol+U, on the crystal as relaxed in PBEsol+U, with a U of 3.32 eV on Co, so the longitudinal modes and the highest frequency are less sure than the rest.", "The optical frequencies at Γ are without the shift of the longitudinal modes.", "The sums over the modes are given whether or not the crystal survives to each temperature, and leave out anharmonicity, thermal expansion and the spins' part.", "An instability between the calculated wavevectors could be missed, as could a weak one to a uniform strain.", "The Debye temperature is that of a Debye spectrum with the same mean frequency, and can lie far from the usual one, which rests on the sound waves.", "The dispersion's lines are in the reciprocal axes of the conventional cell, and run from Γ up to the wave that doubles the primitive cell. A point with * is interpolated, which is least sure for the lowest branches, and can make a real mode imaginary. At ζ = 0 the longitudinal modes have their shift for that direction.", "Wavevectors q are in the reciprocal axes of the conventional cell.", "The remaining notes are on the crystal's structure and ground state.", "r²SCAN can choose the wrong magnetic order, or give one to a crystal that really has none."], "caution": "The crystal's structure or ground state is in some doubt; see the notes after the results.", "values": {"has_imaginary_modes": false, "highest_frequency_cm-1": 433, "optical_frequencies_at_gamma_cm-1": [77, 80, 83, 99, 117, 122, 122, 133, 138, 150, 156, 166, 166, 171, 178, 197, 200, 254, 254, 283, 290, 296, 300, 306, 312, 320, 324, 336, 338, 346, 352, 354, 359, 359, 367, 369, 374, 374, 379, 381, 384, 385, 390, 395, 398], "highest_longitudinal_frequency_at_gamma_cm-1": 433, "frequencies_at_zone_boundary_cm-1": {"q = (0, 0, 1/2)": [56, 56, 59, 59, 83, 83, 108, 108, 135, 135, 139, 139, 155, 155, 160, 160, 179, 179, 187, 187, 246, 246, 286, 286, 292, 292, 312, 312, 328, 328, 334, 334, 348, 348, 357, 357, 365, 365, 369, 369, 378, 378, 384, 384, 387, 387, 424, 424], "q = (0, 1/2, 0)": [57, 61, 62, 71, 79, 80, 105, 112, 118, 119, 126, 138, 139, 142, 154, 162, 169, 177, 198, 202, 252, 259, 285, 290, 301, 305, 307, 310, 321, 321, 334, 338, 347, 349, 355, 357, 363, 366, 371, 375, 378, 381, 386, 387, 389, 392, 409, 422], "q = (1/2, 0, 1/2)": [58, 58, 64, 64, 91, 91, 99, 99, 107, 107, 113, 113, 149, 149, 154, 154, 170, 170, 212, 212, 262, 262, 289, 289, 306, 306, 312, 312, 322, 322, 343, 343, 352, 352, 357, 357, 370, 370, 373, 373, 378, 378, 383, 383, 393, 393, 411, 411], "q = (0, 1/2, 1/2)": [64, 64, 68, 68, 97, 97, 109, 109, 124, 124, 133, 133, 147, 147, 160, 160, 176, 176, 189, 189, 244, 244, 290, 290, 294, 294, 314, 314, 325, 325, 333, 333, 348, 348, 354, 354, 362, 362, 372, 372, 380, 380, 387, 387, 393, 393, 419, 419], "q = (1/2, 0, 0)": [69, 69, 72, 73, 88, 91, 102, 104, 106, 118, 127, 127, 142, 149, 155, 161, 170, 181, 198, 199, 249, 250, 287, 288, 296, 305, 313, 321, 324, 328, 337, 342, 349, 352, 356, 356, 366, 367, 371, 375, 376, 381, 383, 388, 391, 392, 413, 422], "q = (1/2, 1/2, 1/2)": [79, 79, 82, 82, 97, 97, 100, 100, 105, 105, 118, 118, 132, 132, 139, 139, 175, 175, 194, 194, 277, 277, 287, 287, 306, 306, 311, 311, 321, 321, 340, 340, 350, 350, 359, 359, 369, 369, 376, 376, 382, 382, 386, 386, 397, 397, 406, 406], "q = (1/2, 1/2, 0)": [80, 86, 87, 87, 89, 94, 97, 98, 107, 119, 126, 133, 135, 137, 149, 151, 174, 177, 186, 190, 259, 261, 274, 282, 302, 307, 317, 319, 327, 329, 337, 343, 345, 347, 358, 360, 364, 370, 373, 380, 381, 384, 388, 388, 395, 396, 405, 414]}, "dispersion_cm-1": {"(ζ, 0, 0)": {"ζ = 0": [0, 0, 0, 77, 80, 83, 99, 117, 122, 122, 133, 138, 150, 156, 166, 166, 172, 178, 197, 200, 254, 254, 283, 290, 297, 301, 306, 312, 323, 324, 336, 343, 346, 354, 359, 359, 360, 367, 369, 373, 378, 379, 384, 385, 390, 395, 398, 422], "ζ = 1/4*": [43, 49, 74, 75, 78, 89, 100, 110, 112, 121, 124, 132, 141, 144, 158, 164, 170, 185, 200, 203, 254, 256, 278, 292, 299, 301, 308, 317, 325, 326, 338, 341, 350, 351, 355, 357, 365, 368, 371, 373, 378, 379, 383, 386, 390, 390, 412, 418], "ζ = 1/2": [69, 69, 72, 73, 88, 91, 102, 104, 106, 118, 127, 127, 142, 149, 155, 161, 170, 181, 198, 199, 249, 250, 287, 288, 296, 305, 313, 321, 324, 328, 337, 342, 349, 352, 356, 356, 366, 367, 371, 375, 376, 381, 383, 388, 391, 392, 413, 422]}, "(0, ζ, 0)": {"ζ = 0": [0, 0, 0, 77, 80, 83, 99, 117, 122, 123, 134, 138, 151, 156, 166, 167, 171, 178, 198, 200, 254, 254, 283, 290, 296, 300, 306, 316, 320, 324, 336, 338, 347, 352, 354, 359, 362, 369, 370, 374, 374, 381, 384, 385, 390, 393, 398, 424], "ζ = 1/4*": [30, 36, 61, 78, 81, 90, 97, 112, 116, 122, 125, 132, 143, 149, 160, 170, 171, 178, 199, 202, 253, 257, 283, 292, 298, 302, 306, 314, 321, 323, 335, 338, 347, 351, 354, 359, 362, 366, 371, 373, 377, 381, 384, 386, 389, 392, 403, 423], "ζ = 1/2": [57, 61, 62, 71, 79, 80, 105, 112, 118, 119, 126, 138, 139, 142, 154, 162, 169, 177, 198, 202, 252, 259, 285, 290, 301, 305, 307, 310, 321, 321, 334, 338, 347, 349, 355, 357, 363, 366, 371, 375, 378, 381, 386, 387, 389, 392, 409, 422]}, "(0, 0, ζ)": {"ζ = 0": [0, 0, 0, 77, 80, 83, 99, 117, 122, 122, 133, 138, 150, 156, 166, 166, 171, 178, 197, 200, 254, 254, 283, 291, 296, 300, 306, 312, 324, 329, 336, 338, 346, 353, 354, 359, 360, 367, 369, 373, 376, 379, 382, 384, 385, 395, 398, 433], "ζ = 1/4*": [29, 30, 49, 77, 77, 89, 104, 109, 120, 134, 135, 141, 153, 153, 163, 166, 174, 177, 193, 195, 249, 251, 283, 289, 292, 299, 306, 313, 325, 329, 335, 337, 346, 350, 357, 359, 362, 366, 368, 372, 376, 378, 383, 385, 385, 389, 411, 431], "ζ = 1/2": [56, 56, 59, 59, 83, 83, 108, 108, 135, 135, 139, 139, 155, 155, 160, 160, 179, 179, 187, 187, 246, 246, 286, 286, 292, 292, 312, 312, 328, 328, 334, 334, 348, 348, 357, 357, 365, 365, 369, 369, 378, 378, 384, 384, 387, 387, 424, 424]}}, "density_of_states": {"bin_width_cm-1": 25, "percent_of_modes": [0, 1, 5, 8, 8, 8, 6, 5, 1, 1, 3, 6, 9, 8, 13, 14, 4, 0]}, "mean_frequency_cm-1": 253, "mean_frequency_by_element_cm-1": {"Li": 326, "Co": 180, "Ge": 208, "S": 246}, "debye_temperature_of_the_mean_frequency_K": 486, "widest_gap_cm-1": 31, "branch_groups": [{"branches": 20, "range_cm-1": [0, 213], "kinetic_energy_percent": {"S": 54, "Co": 20, "Ge": 19}}, {"branches": 28, "range_cm-1": [244, 433], "kinetic_energy_percent": {"S": 47, "Li": 37}}], "zero_point_energy_meV_per_atom": 47.1, "vibrational_free_energy_meV_per_atom": {"50 K": 47, "100 K": 44, "200 K": 31, "298 K": 10, "600 K": -98, "1000 K": -298}, "vibrational_entropy_J_per_K_mol_atoms": {"50 K": 2.2, "100 K": 7.2, "200 K": 17.4, "298 K": 25.5, "600 K": 41.6, "1000 K": 54.1}, "isochoric_heat_capacity_J_per_K_mol_atoms": {"50 K": 4.4, "100 K": 10.6, "200 K": 18.6, "298 K": 21.6, "600 K": 24.0, "1000 K": 24.6}, "isochoric_specific_heat_at_298_K_J_per_g_K": 0.633, "mean_on_site_force_constant_N_per_m": {"Li": 46, "Co": 145, "Ge": 258, "S": 139}, "rms_displacement_along_one_axis_at_298_K_Å": {"Li": 0.144, "Co": 0.104, "Ge": 0.096, "S": 0.109}, "rms_displacement_along_one_axis_at_0_K_Å": {"Li": 0.093, "Co": 0.047, "Ge": 0.042, "S": 0.055}, "rms_displacement_by_axis_at_298_K_Å": {"Li": {"a": 0.147, "b": 0.145, "c": 0.142}, "Co": {"a": 0.106, "b": 0.103, "c": 0.104}, "Ge": {"a": 0.095, "b": 0.094, "c": 0.096}, "S": {"a": 0.108, "b": 0.112, "c": 0.107}}}, "structure": {"cell": {"a": 6.215, "b": 6.517, "c": 9.993, "beta": 128.37}, "sites": [["Li", "2a", 0, 0.1587, 0], ["Li", "2a", 0.2518, 0.331, 0.7559], ["Co", "2a", 0.7422, 0.3227, 0.2477], ["Ge", "2a", 0.494, 0.1767, 0.5021], ["S", "2a", 0.1271, 0.1913, 0.4937], ["S", "2a", 0.3919, 0.3198, 0.2673], ["S", "2a", 0.6178, 0.1478, 0.0121], ["S", "2a", 0.8394, 0.3428, 0.7341]], "relaxed_in": "r²SCAN", "starting_structure": "a calculated one from the Materials Cloud three-dimensional crystals database, as copied in the data set Massive Atomic Diversity"}, "ground_state": {"method": "r²SCAN", "program": "dft", "energy_above_hull_meV_per_atom": 0, "magnetic_order": "antiferromagnetic"}, "notes_on_the_results": {"notes": ["The zone's boundary is listed only where a wave doubles the cell. The softest mode there has 43% of its kinetic energy on S, 27% on Ge and 25% on Co.", "The forces are those of its calculated antiferromagnetic order at 0 K.", "The remaining notes are on the crystal's structure and ground state.", "Without a U, the gap in r²SCAN of a compound with moments on an open d shell can be several times too narrow."]}, "run_times": {"this_property": ["r²SCAN single point, 217 runs (spin-polarised): from 29 s to 92 s (both of those: 32 atoms, 48 k-points) on 16 vCPUs, summing to 3.3 h.", "PBEsol+U single point, 2 runs (32 atoms, 18 k-points, spin-polarised): 28 to 44 s each on 4 vCPUs (Intel Xeon).", "PBEsol+U single point (32 atoms, 60 k-points, spin-polarised): 21 s on 16 vCPUs (AMD EPYC).", "PBEsol+U search for the lowest filling of the orbitals (32 atoms, 9 k-points, spin-polarised, light settings): 80 s on 4 vCPUs (Intel Xeon).", "PBEsol+U relaxation (32 atoms, 18 k-points, spin-polarised, 5 steps): 15 s on 16 vCPUs (AMD EPYC).", "PBEsol+U single point with band energies, 3 runs (32 atoms, 60 k-points, spin-polarised): from 33 s (bands at 20 k-points) to 61 s (bands at 66 k-points) on 16 vCPUs (AMD EPYC), summing to 2.4 min.", "PBEsol+U DFPT permittivity and Born charges with their ground state (32 atoms, 32 k-points, further k-points of its own for the field's response, spin-polarised): 96 s on 16 vCPUs (AMD EPYC).", "phonopy, phonon spectrum and thermal properties from given force constants (16 atoms): 4 s on 4 vCPUs (AMD EPYC).", "phonopy, phonon density of states from given force constants (16 atoms): 2 s on 4 vCPUs (AMD EPYC).", "phonopy, phonon dispersion from given force constants (16 atoms): 2 s on 4 vCPUs (AMD EPYC).", "Together these used 55 vCPU-hours."]}}